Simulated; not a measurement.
{"formula": "C6H10Ba2O12S2", "space_group": "P2_1/m", "property": "band gap under pressure", "method": {"name": "r²SCAN+rVV10, from cells of slightly less and more volume with the shape and atoms relaxed, at 0 K", "program": "dft", "known_error": "In our tests of r²SCAN on nine mostly stiff crystals without moments, the gap's dE/d ln V was on average 1.0 eV from the measured one and its dE/dP 7 meV per GPa, though a soft crystal's error per GPa can be many times that."}, "notes": ["The remaining notes are on the crystal's structure and ground state.", "The gap in r²SCAN+rVV10 is typically 20 to 30% too narrow, by our tests."], "caution": "Some of these results are doubtful; see the notes after them.", "structure": {"cell": {"a": 5.591, "b": 16.729, "c": 7.71, "beta": 93.78}, "sites": [["Ba", "4f", 0.1677, 0.0304, 0.2837], ["H", "2e", 0.4884, 0.25, 0.8556], ["H", "2e", 0.7731, 0.25, 0.4448], ["H", "4f", 0.1698, 0.6414, 0.9647], ["H", "4f", 0.2585, 0.6647, 0.789], ["H", "4f", 0.3486, 0.627, 0.5561], ["H", "4f", 0.4246, 0.1804, 0.4517], ["C", "2e", 0.3291, 0.25, 0.7675], ["C", "2e", 0.9245, 0.25, 0.5389], ["C", "4f", 0.0161, 0.176, 0.5965], ["C", "4f", 0.2277, 0.1776, 0.7118], ["O", "4f", 0.1136, 0.6515, 0.8454], ["O", "4f", 0.0843, 0.6087, 0.4563], ["O", "4f", 0.1702, 0.0607, 0.9249], ["O", "4f", 0.3404, 0.0278, 0.6551], ["O", "4f", 0.4192, 0.6007, 0.1258], ["O", "4f", 0.4964, 0.6453, 0.6261], ["S", "4f", 0.3388, 0.0871, 0.7975]], "relaxed_in": "r²SCAN+rVV10", "starting_structure": "a measured one from the Crystallography Open Database"}, "values": {"gap_slope_with_pressure_meV_per_GPa": 1.7, "gap_slope_with_log_volume_eV": -0.05, "least_direct_gap_slope_with_log_volume_eV": -0.05, "hydrostatic_bulk_modulus_GPa": 31.8}, "ground_state": {"method": "r²SCAN+rVV10", "program": "dft", "energy_above_hull_meV_per_atom": 148, "band_gap_eV": 3.93, "magnetic_order": "none"}, "notes_on_the_results": {"notes": ["With 2% less and more volume (steps of 0.02 in ln V), and the shape and atoms relaxed, the pressure changes by +0.66 and −0.61 GPa, which is a bulk modulus of 31.8 GPa. Each 1% of volume changes a by 0.49%, b by 0.02% and c by 0.50%, and the angles too.", "The r²SCAN+rVV10 gap changes by +2 meV when squeezed and by −1 meV when stretched, so dE/d ln V is −0.05 eV and dE/dP is 1.7 meV per GPa.", "The least direct gap changes by +1 meV when squeezed and by −1 meV when stretched, so its dE/d ln V is −0.05 eV and its dE/dP is 1.6 meV per GPa.", "A small strain leads to a lower energy, so the structure may be unstable, and these results are for it with its symmetry kept.", "A slope of under 1 eV in the volume is within the method's error, so even its sign is unsure.", "The remaining notes are on the crystal's structure and ground state.", "The crystal's relaxation moved far from the starting structure."]}, "run_times": {"this_property": ["r²SCAN+rVV10 relaxation in a fixed cell, 9 runs (64 atoms, 56 k-points): from 34 s (5 steps) to 3.0 min (9 steps) on 16 vCPUs, summing to 15 min.", "r²SCAN+rVV10 single point with band energies, 3 runs (64 atoms): from 23 s (12 k-points, bands at 53 k-points) to 36 s (16 k-points, bands at 53 k-points) on 16 vCPUs, summing to 94 s.", "Together these used 4.4 vCPU-hours."]}}